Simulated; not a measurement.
{"property": "formation energy and charge levels of a defect in a 2D semiconductor or insulator", "host": "monolayer WSe₂ (2H)", "formula": "WSe2", "defect": "Lu on a site of W", "symbol": "Lu_W", "series": ["Atoms on a site of W, in monolayer WSe₂, with what is put in changing", "Monolayers with Lu on the site of a cation, with the host changing"], "method": "Plane-wave PAW DFT in our DFT code, on a free-standing monolayer that repeats only in its plane, with no symmetry and no vibrations. r²SCAN+rVV10 made 61 rough relaxations in a cell of 48 sites at one k-point, from different sites, remade bonds, random moves and net spins, and from the lowest neutral shapes among 120 relaxations in the learned potential PET-MAD and in another. r²SCAN+rVV10 relaxed the lowest few at each charge in the main cell of 108 sites at Γ, and HSE06, which has no dispersion here, relaxed the lowest few of those, and each charge's shape at the next. r²SCAN+rVV10 also tried HSE06's lowest. rev-vdW-DF2 relaxed only r²SCAN+rVV10's lowest, or failing that HSE06's. Each of these three functionals has its own lattice, which is held. Forces were brought under 0.025 eV/Å. The charges from −2 to +2 were tried. The screened hybrid is a single point on HSE06's structure. It is r²SCAN with a share of exact exchange that follows the sheet's calculated screening, from 6% at short range to 100% at long range. Spin–orbit coupling is only in the values that name it, which are single points with any moment along the normal. Each listed charge's lowest state in the main cell was tested by our DFT code's search for lower electronic states. A charged cell is corrected to a lone defect by our own form of the dielectric-slab correction (after Komsa and others, Phys. Rev. X 4, 031044), with r²SCAN+rVV10's static polarisabilities and the far atoms' potentials.", "lab_check_and_known_error": "This kind missed its lab check for levels, sites and ionisation energies, and passed it for the type of doping. The levels were measured by tunnelling in Mo and W dichalcogenides on substrates, while these sheets are free, and are themselves uncertain by 0.1 to 0.35 eV. With spin–orbit shifts added, HSE06's one-electron levels missed 21 measured depths by 0.30 eV on average (14% of the gap, against a mark of 10%), mostly by being shallower, and ordered 87% of clearly different pairs rightly. Its charge transition levels missed 12 by 0.29 eV (15%), the screened hybrid's by 0.27 (14%), and both ordered only 55% rightly. HSE06 had the measured type of doping in 24 of 26 cases, and the site, shape or spin in 10 of 14, some of them measured on thicker crystals, and two hosts' ionisation energies missed by 3% on average. Before doubtful measurements were set aside those were 25 of 29, 10 of 15 and, for three hosts, 6%. No formation energy was checked against a measurement. In r²SCAN+rVV10, and mostly in Mo and W dichalcogenides, a cell about twice as large moved formation energies and levels by 0.02 eV on average (under 1% of the mean energy or gap), though a shallow carrier's can move by 0.2. In that functional VASP repeated 49 formation energies to 0.02 eV on average (0.7% of their mean size), and 99 levels to under 0.01 eV (0.3% of the gap). In 59 cases from across this kind, a search with three times the starts found an HSE06 state that was over 0.1 eV lower (4% of a typical gap) at 10 of 195 charges, by up to 0.85 eV, though at none in a Mo or W dichalcogenide.", "definitions": "A defect counts as named while its guests stay near their sites and no other atom leaves its own by most of a bond. Other defects of the same atoms, such as swaps, weren't searched in full. Charge transition levels are thermodynamic, between the lowest shapes and spins found at each charge, and include the weakly screened energy of charging a sheet in vacuum. Of the band gaps, only the screened hybrid's and G₀W₀'s have that energy too, so a level just beyond another method's edge (a negative depth) can be inside a free sheet's gap. The screened hybrid's depths can be a few tenths of an eV too large, as its gap is mostly wider than G₀W₀'s and lacks spin–orbit coupling. A substrate or a dielectric would narrow the gap, and make donors and acceptors shallower. A carrier spreads over the cell if its mean weight on the outer half of the atoms is over 60% of that on all. A charge that is only such a carrier isn't counted, and a method that doesn't hold a charge has no value for its levels. A defect that is positive at mid-gap acts as a donor, and one that is negative as an acceptor, while a neutral one may still be a deep trap. There two charges are given where a level lies within 0.1 eV, and a neutral defect's spread carrier counts as given up. The screening length is 2π times the in-plane polarisability. One-electron levels are Kohn–Sham eigenvalues above that method's valence band, aligned by the far atoms with no charge correction. They're among the ten bands on either side of the last filled one, less those that spread over the cell. Without spin or spin–orbit coupling each holds two electrons. HSE06's solid reservoirs have r²SCAN+rVV10's cells, which are scaled to its own minimum unless they hold layers, chains or molecules. In a limit that is rich in one of the host's elements, the monolayer sets the other's, and no further compound is considered. A method in which the monolayer is unstable against its elements has no such limits. Heights count from the bent sheet, and nearest atoms are in Å from the defect's middle, with z along the normal. Moments are Hirshfeld's. A small v is a vacancy.", "notes": ["Lu_W(+1) is counted, in r²SCAN+rVV10 and the runs that start from it, with a net spin of 0 μB.", "Lu_W(+1) has another spin within 0.05 eV in HSE06, so its spin is undecided.", "Lu_W(0) has another spin within 0.05 eV in HSE06, so its spin is undecided.", "Lu_W(0) ended with other moments in r²SCAN+rVV10 with spin–orbit coupling than it started with.", "Lu_W(-1) is counted, in r²SCAN+rVV10 and the runs that start from it, with a net spin of 0 μB.", "Lu_W(-1) has another spin within 0.05 eV in HSE06, so its spin is undecided.", "In HSE06 the level to the charge +2 lies well inside the valence band, and isn't listed.", "The charge -3 wasn't tried, and may be stable too."], "host_values": {"lattice_constants_Å": {"HSE06": [3.287], "r²SCAN+rVV10": [3.299], "rev-vdW-DF2": [3.304]}, "bonds_in_HSE06_Å": {"W–Se": [2.52]}, "band_gap_eV": {"HSE06": 2.08, "screened hybrid": 2.58, "r²SCAN+rVV10": 1.7, "rev-vdW-DF2": 1.6, "r²SCAN+rVV10 with spin–orbit coupling": 1.41, "G₀W₀ from r²SCAN, on HSE06's structure": 2.35}, "valence_band_from_the_vacuum_eV": {"HSE06": -5.47, "screened hybrid": -5.77, "r²SCAN+rVV10": -5.34, "rev-vdW-DF2": -5.31, "r²SCAN+rVV10 with spin–orbit coupling": -5.09}, "static_screening_length_in_r²SCAN+rVV10_Å": 44.1, "formation_energy_eV_per_formula_unit": {"HSE06": -1.94, "r²SCAN+rVV10": -1.62, "rev-vdW-DF2": -1.48}}, "formation_energy_when_neutral_eV": {"from hcp Lu and bcc W": {"HSE06": 0.06, "r²SCAN+rVV10": -0.42, "rev-vdW-DF2": -0.03}, "on the two limits": "They are lower bounds, since a guest's own compounds with the host's elements may form first, which can raise them by several eV.", "W-rich, with Lu from hcp Lu": {"HSE06": 0.06, "r²SCAN+rVV10": -0.42, "rev-vdW-DF2": -0.03}, "Se-rich, with Lu from hcp Lu": {"HSE06": -1.89, "r²SCAN+rVV10": -2.04, "rev-vdW-DF2": -1.51}}, "charge_with_the_Fermi_level_at_mid_gap": {"HSE06": "-1", "screened hybrid": "-1", "r²SCAN+rVV10": "-1", "rev-vdW-DF2": "-1"}, "charges_stable_within_the_gap": {"HSE06": [0, -1, -2], "screened hybrid": [1, 0, -1, -2]}, "charge_transition_levels": [{"transition": "(+1/0)", "caution": "Some of these results are doubtful; see the notes after them.", "from_the_vacuum_eV": {"HSE06": -5.58, "screened hybrid": -5.6, "r²SCAN+rVV10": -5.54, "rev-vdW-DF2": -5.5, "r²SCAN+rVV10 with spin–orbit coupling": -5.38}, "above_the_valence_band_eV": {"HSE06": -0.11, "screened hybrid": 0.17, "r²SCAN+rVV10": -0.19, "rev-vdW-DF2": -0.19, "r²SCAN+rVV10 with spin–orbit coupling": -0.29}, "below_the_conduction_band_eV": {"HSE06": 2.19, "screened hybrid": 2.41, "r²SCAN+rVV10": 1.89, "rev-vdW-DF2": 1.79, "r²SCAN+rVV10 with spin–orbit coupling": 1.71}, "notes_on_the_results": {"caution": ["At the charge +1, r²SCAN+rVV10 has another shape or spin than HSE06, and rev-vdW-DF2 starts from that."]}}, {"transition": "(0/-1)", "caution": "Some of these results are doubtful; see the notes after them.", "from_the_vacuum_eV": {"HSE06": -4.56, "screened hybrid": -4.59, "r²SCAN+rVV10": -4.6, "rev-vdW-DF2": -4.67, "r²SCAN+rVV10 with spin–orbit coupling": -4.54}, "above_the_valence_band_eV": {"HSE06": 0.91, "screened hybrid": 1.18, "r²SCAN+rVV10": 0.74, "rev-vdW-DF2": 0.64, "r²SCAN+rVV10 with spin–orbit coupling": 0.54}, "below_the_conduction_band_eV": {"HSE06": 1.17, "screened hybrid": 1.4, "r²SCAN+rVV10": 0.96, "rev-vdW-DF2": 0.96, "r²SCAN+rVV10 with spin–orbit coupling": 0.87}, "notes_on_the_results": {"caution": ["At the charge -1, r²SCAN+rVV10 has another shape or spin than HSE06, and rev-vdW-DF2 starts from that."]}}, {"transition": "(-1/-2)", "caution": "Some of these results are doubtful; see the notes after them.", "from_the_vacuum_eV": {"HSE06": -3.69, "screened hybrid": -3.71, "r²SCAN+rVV10": -3.71, "rev-vdW-DF2": -3.8, "r²SCAN+rVV10 with spin–orbit coupling": -3.67}, "above_the_valence_band_eV": {"HSE06": 1.79, "screened hybrid": 2.05, "r²SCAN+rVV10": 1.63, "rev-vdW-DF2": 1.51, "r²SCAN+rVV10 with spin–orbit coupling": 1.42}, "below_the_conduction_band_eV": {"HSE06": 0.29, "screened hybrid": 0.52, "r²SCAN+rVV10": 0.07, "rev-vdW-DF2": 0.09, "r²SCAN+rVV10 with spin–orbit coupling": -0.01}, "notes_on_the_results": {"caution": ["At the charge -1, r²SCAN+rVV10 has another shape or spin than HSE06, and rev-vdW-DF2 starts from that."]}}], "agreement_of_the_methods": "HSE06, r²SCAN+rVV10 and rev-vdW-DF2 disagree on the sign of the formation energy from the elements, and span 0.48 eV, or 114% of the largest. HSE06, screened hybrid, r²SCAN+rVV10 and rev-vdW-DF2 agree on its charge at mid-gap. From the vacuum, the 4 functionals' (+1/0) levels span 0.10 eV, or 5% of HSE06's gap. From the vacuum, the 4 functionals' (0/-1) levels span 0.11 eV, or 5% of HSE06's gap. From the vacuum, the 4 functionals' (-1/-2) levels span 0.11 eV, or 5% of HSE06's gap.", "states": [{"charge": 1, "method": "HSE06", "net_spin_μB": 2, "structure": "One Lu lies on a site of W, with 6 Se at 2.67 (×2) and 2.71 (×4) Å and 6 W at 3.38 (×2), 3.42 (×2) and 3.49 (×2) Å.", "largest_moments_μB": ["W 0.36", "W 0.36", "W 0.31", "W 0.31", "Lu 0.14"], "Bader_charges_e": ["Lu +1.72"], "one_electron_levels_in_the_gap_eV": {"HSE06": ["0.50: up, empty, 59% on W, 35% on Se, 6% on Lu", "1.71: up, empty, 73% on W, 26% on Se", "0.50: down, empty, 62% on W, 33% on Se, 5% on Lu", "0.69: down, empty, 64% on W, 29% on Se, 6% on Lu", "0.91: down, empty, 57% on W, 35% on Se, 8% on Lu", "1.98: down, empty, 68% on W, 31% on Se"], "r²SCAN+rVV10 with spin–orbit coupling": ["0.11 (×2): empty", "0.23 (×2): empty", "1.32 (×2): empty"]}, "charge_correction_eV": 0.69, "nearest_atoms": ["Lu 0.00 0.00 0.00", "Se 1.78 -1.03 1.71", "Se 1.78 -1.03 -1.71", "Se -0.04 2.12 1.68", "Se -1.86 -1.03 1.68", "Se -0.04 2.12 -1.68", "Se -1.86 -1.03 -1.68", "W 1.71 -2.91 0.00", "W 3.38 -0.03 0.00", "W -1.79 -2.92 0.00", "W 1.64 3.01 0.00", "W -3.49 -0.08 0.00", "W -1.68 3.06 0.00"], "next_states_found": [{"higher_by_eV": {"HSE06": 0.0}, "net_spin_μB": 0, "structure": "One Lu lies on a site of W, with 6 Se at 2.67 (×2) and 2.70 (×4) Å and 6 W at 3.38 (×2), 3.42 (×2) and 3.48 (×2) Å. Its moments are opposed (a broken-symmetry state), so this isn't a true gap between multiplets."}, {"higher_by_eV": {"HSE06": 0.17}, "net_spin_μB": 0, "structure": "One Lu lies on a site of W, with 6 Se at 2.68 (×4) and 2.72 (×2) Å and 6 W at 3.34 (×2), 3.42 (×2) and 3.49 (×2) Å."}]}, {"charge": 0, "method": "HSE06", "net_spin_μB": 3, "structure": "One Lu lies on a site of W, with 6 Se at 2.69 Å and 6 W at 3.41 Å.", "largest_moments_μB": ["W 0.35", "W 0.35", "W 0.35", "W 0.35", "W 0.35", "W 0.35", "Lu 0.22"], "Bader_charges_e": ["Lu +1.71"], "one_electron_levels_in_the_gap_eV": {"HSE06": ["1.73: up, empty, 73% on W, 27% on Se", "0.83 (×2): down, empty, 63% on W, 30% on Se, 6% on Lu", "1.07: down, empty, 56% on W, 36% on Se, 8% on Lu"], "r²SCAN+rVV10 with spin–orbit coupling": ["0.03: filled", "0.26: empty", "0.30: empty", "0.41: empty", "1.33: empty"]}, "nearest_atoms": ["Lu 0.00 0.00 0.00", "Se -1.81 -1.04 1.70", "Se 0.00 2.09 1.70", "Se 0.00 2.09 -1.70", "Se 1.81 -1.04 1.70", "Se 1.81 -1.04 -1.70", "Se -1.81 -1.04 -1.70", "W -1.66 2.98 0.00", "W 1.75 -2.93 0.00", "W 3.41 -0.06 0.00", "W 1.66 2.98 0.00", "W -3.41 -0.06 0.00", "W -1.76 -2.93 0.00"], "next_states_found": [{"higher_by_eV": {"HSE06": 0.01}, "net_spin_μB": 1, "structure": "One Lu lies on a site of W, with 6 Se at 2.69 Å and 6 W at 3.41 Å. Its moments are opposed (a broken-symmetry state), so this isn't a true gap between multiplets."}]}, {"charge": -1, "method": "HSE06", "net_spin_μB": 2, "structure": "One Lu lies on a site of W, with 6 Se at 2.68 (×4) and 2.71 (×2) Å and 6 W at 3.35 (×2), 3.40 (×2) and 3.43 (×2) Å.", "largest_moments_μB": ["W 0.39", "W 0.38", "W 0.30", "W 0.29", "Lu 0.15"], "Bader_charges_e": ["Lu +1.70"], "one_electron_levels_in_the_gap_eV": {"HSE06": ["0.15 (×2): up, filled, 64% on W, 32% on Se", "0.29: up, filled, 59% on W, 34% on Se, 7% on Lu", "1.93: up, empty, 69% on W, 30% on Se", "0.32: down, filled, 64% on W, 30% on Se, 6% on Lu", "0.99: down, empty, 61% on W, 32% on Se, 6% on Lu", "1.11: down, empty, 56% on W, 36% on Se, 8% on Lu"], "r²SCAN+rVV10 with spin–orbit coupling": ["0.18 (×2): filled", "0.45 (×2): empty"]}, "charge_correction_eV": 0.77, "nearest_atoms": ["Lu 0.00 0.00 0.00", "Se 1.80 -1.01 1.71", "Se 1.79 -1.01 -1.71", "Se -1.80 -1.01 -1.71", "Se -1.80 -1.01 1.71", "Se 0.00 2.11 -1.70", "Se 0.00 2.11 1.70", "W 1.67 -2.90 0.00", "W -1.67 -2.90 0.00", "W 3.39 -0.06 0.00", "W -3.40 -0.06 0.00", "W -1.66 3.01 0.00", "W 1.65 3.01 0.00"], "next_states_found": [{"higher_by_eV": {"HSE06": 0.0}, "net_spin_μB": 0, "structure": "One Lu lies on a site of W, with 6 Se at 2.68 (×4) and 2.70 (×2) Å and 6 W at 3.35 (×2), 3.40 (×2) and 3.43 (×2) Å. Its moments are opposed (a broken-symmetry state), so this isn't a true gap between multiplets."}]}, {"charge": -2, "method": "HSE06", "net_spin_μB": 1, "structure": "One Lu lies on a site of W, with 6 Se at 2.66 (×2) and 2.70 (×4) Å and 6 W at 3.33 (×2), 3.37 (×2) and 3.43 (×2) Å.", "largest_moments_μB": ["W 0.33", "W 0.33", "Lu 0.07", "W 0.05"], "Bader_charges_e": ["Lu +1.68"], "one_electron_levels_in_the_gap_eV": {"HSE06": ["0.32: up, filled, 58% on W, 37% on Se", "0.38: up, filled, 65% on W, 30% on Se, 5% on Lu", "0.54: up, filled, 55% on W, 37% on Se, 8% on Lu", "0.44: down, filled, 63% on W, 31% on Se, 6% on Lu", "0.53: down, filled, 58% on W, 35% on Se, 7% on Lu", "1.18: down, empty, 57% on W, 36% on Se, 7% on Lu"], "r²SCAN+rVV10 with spin–orbit coupling": ["0.00: filled", "0.17: filled", "0.27: filled", "0.36: filled", "0.41: filled", "0.59: empty"]}, "charge_correction_eV": 3.05, "nearest_atoms": ["Lu 0.00 0.00 0.00", "Se 1.75 -1.01 1.74", "Se 1.75 -1.01 -1.73", "Se -1.83 -1.01 -1.70", "Se -0.04 2.09 -1.70", "Se -1.83 -1.01 1.70", "Se -0.04 2.09 1.70", "W 1.65 -2.89 0.00", "W 3.33 0.01 0.00", "W 1.64 2.95 0.00", "W -1.73 -2.90 0.00", "W -3.43 -0.06 0.00", "W -1.67 3.00 0.00"]}], "run_times": ["r²SCAN+rVV10 single point in our DFT code (48 atoms): 18 s on 4 vCPUs (AMD EPYC).", "r²SCAN+rVV10 rough relaxations of the search, up to eight in turn, in our DFT code, 17 runs (48 atoms): 42 to 1,303 s each on 4 vCPUs (AMD EPYC 9755).", "relaxations with a learned potential, and not DFT (48 atoms): 2 s on one shared H100.", "relaxations with the learned potential PET-MAD, and not DFT (48 atoms): 88 s on 16 vCPUs (AMD EPYC).", "r²SCAN+rVV10 single point in our DFT code, 7 runs (108 atoms): 36 to 161 s each on 16 vCPUs (AMD EPYC, AMD EPYC 9755, Intel Xeon 6975P-C, Intel Xeon Platinum 8488C).", "r²SCAN+rVV10 relaxation in our DFT code, 8 runs (108 atoms): 109 to 243 s each on 16 vCPUs (AMD EPYC 9755, Intel Xeon 6975P-C).", "HSE06 single point in our DFT code (108 atoms): 14 s on one H200.", "HSE06 relaxation in our DFT code, 13 runs (108 atoms): 16 to 33 s each on one H100.", "HSE06 search for a lower electronic state in our DFT code, 5 runs (108 atoms): 42 to 50 s each on one H100.", "r²SCAN+rVV10 search for a lower electronic state in our DFT code, 7 runs (108 atoms): 441 to 5,242 s each on 16 vCPUs (AMD EPYC 9755, Intel Xeon 6975P-C).", "screened hybrid single point in our DFT code (108 atoms): 24 s on one H100.", "screened hybrid single point with a search for a lower electronic state in our DFT code, 5 runs (108 atoms): 110 to 121 s each on one H100.", "rev-vdW-DF2 single point in our DFT code (108 atoms): 27 s on 16 vCPUs (AMD EPYC).", "rev-vdW-DF2 relaxation with a search for a lower electronic state in our DFT code, 5 runs (108 atoms): 294 to 506 s each on 16 vCPUs (AMD EPYC 9755, Intel Xeon 6975P-C, Intel Xeon Platinum 8375C).", "r²SCAN+rVV10 spin–orbit single point in our DFT code (108 atoms): 14 s on one H100.", "r²SCAN+rVV10 spin–orbit single point with a search for a lower electronic state in our DFT code, 5 runs (108 atoms): 43 to 112 s each on one H100."]}